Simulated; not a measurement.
{"formula": "PbMg3(CO3)4", "space_group": "R32", "property": "orbital make-up of the electronic states", "method": {"name": "r²SCAN, with Löwdin's projections of the states", "program": "our DFT code", "known_error": "In our tests on 61 crystals, our DFT code and VASP agreed within 0.05 eV on a centre and 1 point on a share nine times in ten, but another choice of orbitals often changes a share by 10 to 60% of itself, and typically moves a centre by 0.1 eV, or by 0.3 for an early metal's d and 0.7 for a metal's p."}, "notes": ["Our DFT code projects the states on free atoms' orbitals, made orthogonal by Löwdin's method, and our own script averages over energy, so counts and shares are approximate.", "A shell's centre is the mean energy of the middle 80% of its filled states, over all its element's atoms, and its marks are the means around their 10% and 90% points. Its count includes its share of the bonds, so a formally empty shell has one too.", "What a shell has below the lowest energy that is counted, as in the 2s bands of N, O and F, is left out, so its count can be short.", "Energies are from the valence-band top, and states are counted down to −12 eV, or −17 for Pb 6s. A shell may have gaps between its marks, so its centre is a mean and needn't be a level. Weight in a distant band can pull a mark far out, and the centre too.", "The shares of the highest filled and the lowest empty state are means over any states that are degenerate with them. Those within 0.3 eV can differ, since a flatter band nearby can outweigh that state.", "The rest of the states lies in shells that aren't named, such as most elements' outer s, or in no orbital, as between the atoms. Most metals' empty p shells aren't projected on, so their neighbours' counts and shares take in part of that weight.", "These states are calculated without spin–orbit coupling, which would split Pb 6p.", "The remaining notes are on the crystal's structure and ground state.", "The gap in r²SCAN is typically 20 to 30% too narrow, by our tests.", "With spin–orbit coupling a gap in r²SCAN is usually too narrow, so it needn't be nearer the real one than the gap without."], "structure": {"cell": {"a": 9.604, "c": 7.93}, "sites": [["Pb", "3a", 0, 0, 0], ["Mg", "9d", 0.5473, 0, 0], ["C", "3b", 0, 0, 0.5], ["C", "9e", 0.4522, 0, 0.5], ["O", "9e", 0.5872, 0, 0.5], ["O", "9e", 0.8657, 0, 0.5], ["O", "18f", 0.0119, 0.2138, 0.1926]], "relaxed_in": "r²SCAN", "starting_structure": "a calculated one from the Alexandria database"}, "values": {"filled_shells": {"Pb 6s": {"electrons_per_atom": 1.9, "centre_eV": -5.0, "lower_mark_eV": -8.6, "upper_mark_eV": -0.3}, "Pb 6p": {"electrons_per_atom": 0.8, "centre_eV": -4.37, "lower_mark_eV": -8.2, "upper_mark_eV": -1.9}, "C 2p": {"electrons_per_atom": 1.4, "centre_eV": -6.47, "lower_mark_eV": -7.5, "upper_mark_eV": -5.2}, "O 2p": {"electrons_per_atom": 4.9, "centre_eV": -3.63, "lower_mark_eV": -7.8, "upper_mark_eV": -1.0}}, "shares_within_0.3_eV_of_the_valence_band_top_percent": {"O 2p": 85, "Pb 6s": 13, "C 2p": 1, "the rest": 2}, "shares_within_0.3_eV_of_the_conduction_band_bottom_percent": {"Pb 6p": 50, "C 2p": 24, "O 2p": 16, "the rest": 10}, "shares_of_the_highest_filled_state_percent": {"O 2p": 86, "Pb 6s": 12, "C 2p": 1, "the rest": 1}, "shares_of_the_lowest_empty_state_percent": {"Pb 6p": 55, "C 2p": 23, "O 2p": 16, "the rest": 6}}, "ground_state": {"method": "r²SCAN", "program": "our DFT code", "energy_above_hull_meV_per_atom": 13, "magnetic_order": "none"}, "run_times": {"this_property": ["Our DFT code, r²SCAN single point with density of states (20 atoms, 5×5×5 k-mesh, 10×10×10 k-mesh for the density of states): 43 s on 16 vCPUs (Intel Xeon)."]}}